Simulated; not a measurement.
{"formula": "SrTaF7", "space_group": "P2_1/m", "property": "spin–orbit splittings at the band edges", "method": {"name": "r²SCAN with spin–orbit coupling", "program": "dft", "known_error": "In our tests on 11 semiconductors with no atom heavier than tellurium, r²SCAN's split-off energies were typically 5% under the measured ones (in Carrier and Wei, arXiv:cond-mat/0403409), while its gaps are usually too narrow, and its spin splittings have had only one test against measurement (Sakano et al., arXiv:1205.3005)."}, "notes": ["The bands, and so the gap, were made self-consistent with spin–orbit coupling, with no atom moved.", "The crystal has an inversion, which with time reversal keeps every level twofold, so no band's spins are split.", "Coordinates of k are in the reciprocal axes of the conventional cell.", "The remaining notes are on the crystal's structure and ground state.", "The gap of a halide in r²SCAN is typically 25 to 35% too narrow, by our tests."], "values": {"r²SCAN_gap_without_the_coupling_eV": 6.3, "r²SCAN_gap_with_the_coupling_eV": 6.27, "valence_top_at": "Γ", "conduction_bottom_at": "zone-boundary point k = (0, 0, 0.5)", "valence_spin_splitting_meV": 0, "valence_spin_splitting_coefficient_α_eV_Å": 0, "conduction_spin_splitting_meV": 0, "conduction_spin_splitting_coefficient_α_eV_Å": 0}, "structure": {"cell": {"a": 4.874, "b": 7.219, "c": 6.717, "beta": 94.31}, "sites": [["Sr", "2e", 0.0314, 0.25, 0.3168], ["Ta", "2e", 0.4644, 0.25, 0.7817], ["F", "2e", 0.1667, 0.25, 0.9541], ["F", "2e", 0.5839, 0.25, 0.5054], ["F", "2e", 0.6486, 0.25, 0.0518], ["F", "4f", 0.1925, 0.0758, 0.6412], ["F", "4f", 0.3235, 0.5266, 0.2153]], "relaxed_in": "r²SCAN", "starting_structure": "a calculated one from the Materials Project"}, "ground_state": {"method": "r²SCAN", "program": "dft", "energy_above_hull_meV_per_atom": 0, "magnetic_order": "none"}, "notes_on_the_results": {"notes": ["Without the coupling, neither edge is a threefold level that lies clear of the other bands, so no split-off energy is given."]}, "run_times": {"this_property": ["r²SCAN+SOC single point with band energies (18 atoms, 40 k-points, with a search for the band edges): 4.8 min on 16 vCPUs (AMD EPYC)."]}}